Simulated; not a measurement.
{"material": "amorphous Y₀.₉La₀.₁O₁.₂₉N₀.₁₄ on SiGe", "family": "amorphous insulators on silicon, germanium and other cubic channels", "design": {"channel": "SiGe", "host": "Y", "guest": "La", "share": 0.1, "nitrogen": 0.1}, "what": "one periodic stack of amorphous Y₀.₉La₀.₁O₁.₂₉N₀.₁₄ and SiGe(001), with two interfaces", "formula": "La5Y43Ge44N8O76Si44", "method": "A stack is periodic, with two abrupt interfaces on SiGe(001), and has no native oxide, interlayer, hydrogen or fixed charge. The insulator has just enough extra anions to take the electrons of the faces' cut bonds. The channel is an unstrained, ordered cell of eight atoms, and not a random alloy. The insulator was melted and quenched between the faces by the learned potential PET-MAD, with every mass set to 25 u, under restraints that keep the channel whole, its back bonds free of anions, the anions apart and the film unpolarised. Then r²SCAN relaxed it for up to about eight steps at one k-point, with the channel's inner planes held, and lined up the two sides by the potentials at their atoms. The insulator's edges are medians over 6 cells of the glass alone, which PET-MAD quenched and r²SCAN relaxed. They are from PBE0 with 1/ε∞ of exact exchange, in one snapshot of PET-MAD's zero-point and 300 K vibrations. The channel's edges are HSE06's at r²SCAN's lattice, with the valence edge raised as spin–orbit coupling raises r²SCAN's. The code is our DFT code, but for the channel's lattice and spin–orbit shift and the glass's ε∞, which are VASP's.", "check_against_measurements": {"summary": "This method failed its check, against internal photoemission from one group on 12 channels and photoemission from seven groups on silicon. Between channels, a change in the insulator's conduction edge over the channel's valence edge was 0.68 eV off (root mean square), where 0.5 was allowed and predicting no change gives 0.70. A change of insulator was 0.69 eV off for electrons, against 0.64, and 0.87 for holes, against 0.92. Without silica, both were about twice as far off as predicting no change. Against internal photoemission, the conduction edges of insulators other than silica lay 0.5 eV too low on silicon, on average, and 0.5 eV too high on germanium. Barriers for holes were 0.7 eV too high on average, and Al₂O₃'s and HfO₂'s on silicon 0.9 to 2.3 eV too high. Nine of the alloy channels weren't compared, SiGe among them. The channel's gap, which the barrier for electrons subtracts, is unchecked, as are the density, the permittivity and the bonds.", "properties": {}}, "caveats": ["The potential feels no long-range field, and it sets where the ions near the interface end up, and so the interface's dipole. Melting eight pairs again in r²SCAN moved their mean barriers by up to 0.7 eV, and the standard errors leave that out.", "A stack has a gap if r²SCAN gives it over 0.3 eV at its one k-point. The others are averaged in, and the mean is unsound if they are the majority.", "By our own rule, a cell is partly crystallised if its cations' strongest Bragg peak is over half a perfect crystal's. Glassy ones have 0.15 to 0.4 of it, and some lie between.", "The hybrid's gaps of these glasses can miss those of real films by about 2 eV either way. Silica's is 9.9 eV against a measured 8.9 (Afanas'ev and Stesmans, 2000)."], "this_stack": {"electron_barrier_ev": 1.675, "hole_barrier_ev": 1.765, "r2scan_gap_at_one_k_point_ev": 0.996}, "mean_of_all_stacks": {"electron_barrier_ev": 1.751, "hole_barrier_ev": 1.691, "percent_with_a_gap": 80.0}, "partly_crystallised": false, "strongest_bragg_peak_of_the_cations": 0.25, "mean_atom_of_the_channel_faces": {"bonds_to_insulator_anions": 2.062, "bonds_to_insulator_cations": 0.0, "bonds_along_the_face": 0.0, "share_with_under_four_bonds": 0.0}, "largest_force_left_ev_angstrom": 0.43, "quench_ps": 13.8, "structure_from_learned_potential": {"lattice_angstrom": [[11.106, 0.0, 0.0], [0.0, 11.106, 0.0], [0.0, 0.0, 32.777]], "sites_fractional": [["Si", 0.9834, 0.9863, 0.4211], ["Ge", 0.2795, 0.2803, 0.4289], ["Si", 0.0331, 0.5213, 0.4207], ["Ge", 0.2415, 0.7435, 0.4269], ["Si", 0.5455, 0.0216, 0.4261], ["Ge", 0.7495, 0.2484, 0.4272], ["Si", 0.4788, 0.4822, 0.4214], ["Ge", 0.7837, 0.7741, 0.4235], ["Si", 0.1329, 0.3749, 0.3818], ["Ge", 0.3872, 0.1251, 0.387], ["Si", 0.1224, 0.8748, 0.3821], ["Ge", 0.3765, 0.6275, 0.3809], ["Si", 0.6235, 0.3758, 0.3826], ["Ge", 0.8799, 0.1299, 0.3809], ["Si", 0.6319, 0.8782, 0.3816], ["Ge", 0.8889, 0.6268, 0.3805], ["Si", 0.007, 0.2523, 0.3396], ["Ge", 0.2515, 0.0037, 0.3419], ["Si", 0.0071, 0.7531, 0.338], ["Ge", 0.2499, 0.5028, 0.3382], ["Si", 0.5046, 0.249, 0.3403], ["Ge", 0.7504, 0.0054, 0.3383], ["Si", 0.5054, 0.7518, 0.34], ["Ge", 0.7484, 0.5025, 0.3403], ["Si", 0.1223, 0.125, 0.2965], ["Ge", 0.3778, 0.375, 0.2965], ["Si", 0.1223, 0.625, 0.2965], ["Ge", 0.3778, 0.875, 0.2965], ["Si", 0.6223, 0.125, 0.2965], ["Ge", 0.8778, 0.375, 0.2965], ["Si", 0.6223, 0.625, 0.2965], ["Ge", 0.8778, 0.875, 0.2965], ["Si", 0.0027, 0.0, 0.2541], ["Ge", 0.2472, 0.25, 0.2541], ["Si", 0.0027, 0.5, 0.2541], ["Ge", 0.2472, 0.75, 0.2541], ["Si", 0.5027, 0.0, 0.2541], ["Ge", 0.7472, 0.25, 0.2541], ["Si", 0.5027, 0.5, 0.2541], ["Ge", 0.7472, 0.75, 0.2541], ["Si", 0.1223, 0.375, 0.2118], ["Ge", 0.3778, 0.125, 0.2118], ["Si", 0.1223, 0.875, 0.2118], ["Ge", 0.3778, 0.625, 0.2118], ["Si", 0.6223, 0.375, 0.2118], ["Ge", 0.8778, 0.125, 0.2118], ["Si", 0.6223, 0.875, 0.2118], ["Ge", 0.8778, 0.625, 0.2118], ["Si", 0.0027, 0.25, 0.1694], ["Ge", 0.2472, 0.0, 0.1694], ["Si", 0.0027, 0.75, 0.1694], ["Ge", 0.2472, 0.5, 0.1694], ["Si", 0.5027, 0.25, 0.1694], ["Ge", 0.7472, 0.0, 0.1694], ["Si", 0.5027, 0.75, 0.1694], ["Ge", 0.7472, 0.5, 0.1694], ["Si", 0.1223, 0.125, 0.1271], ["Ge", 0.3778, 0.375, 0.1271], ["Si", 0.1223, 0.625, 0.1271], ["Ge", 0.3778, 0.875, 0.1271], ["Si", 0.6223, 0.125, 0.1271], ["Ge", 0.8778, 0.375, 0.1271], ["Si", 0.6223, 0.625, 0.1271], ["Ge", 0.8778, 0.875, 0.1271], ["Si", 0.9984, 0.0018, 0.0868], ["Ge", 0.2517, 0.2497, 0.0824], ["Si", 0.0059, 0.4948, 0.0836], ["Ge", 0.2492, 0.7512, 0.0853], ["Si", 0.5028, 0.003, 0.082], ["Ge", 0.7385, 0.2602, 0.0846], ["Si", 0.5031, 0.5003, 0.0844], ["Ge", 0.7531, 0.748, 0.0838], ["Si", 0.1267, 0.3742, 0.0385], ["Ge", 0.3857, 0.1358, 0.0362], ["Si", 0.1174, 0.8762, 0.0462], ["Ge", 0.387, 0.6343, 0.0427], ["Si", 0.6035, 0.3701, 0.0387], ["Ge", 0.8791, 0.1357, 0.0469], ["Si", 0.6334, 0.8785, 0.0411], ["Ge", 0.8838, 0.6198, 0.0412], ["Si", 0.0134, 0.2297, 0.0008], ["Ge", 0.2219, 0.0158, 0.0023], ["Si", 0.0251, 0.7348, 0.0025], ["Ge", 0.248, 0.5244, 0.9982], ["Si", 0.5088, 0.2287, 0.9788], ["Ge", 0.7561, 0.0216, 0.9992], ["Si", 0.5249, 0.748, 0.9994], ["Ge", 0.7243, 0.5204, 0.0003], ["O", 0.6568, 0.8759, 0.9073], ["Y", 0.4401, 0.2317, 0.5963], ["Y", 0.7219, 0.2309, 0.653], ["O", 0.1228, 0.6219, 0.4431], ["Y", 0.2642, 0.7531, 0.5396], ["Y", 0.99, 0.2333, 0.8487], ["O", 0.584, 0.1731, 0.7878], ["N", 0.7928, 0.2864, 0.4792], ["O", 0.8731, 0.9412, 0.741], ["La", 0.3572, 0.5672, 0.8242], ["Y", 0.9569, 0.4414, 0.9189], ["O", 0.4615, 0.6715, 0.5338], ["O", 0.3745, 0.9316, 0.7729], ["O", 0.6435, 0.1232, 0.4406], ["O", 0.6446, 0.1297, 0.8855], ["N", 0.058, 0.7538, 0.7074], ["O", 0.2705, 0.3903, 0.8197], ["O", 0.8917, 0.8865, 0.4436], ["O", 0.577, 0.3345, 0.952], ["Y", 0.0097, 0.0634, 0.7648], ["Y", 0.7139, 0.6035, 0.6726], ["O", 0.8361, 0.3139, 0.8825], ["Y", 0.0143, 0.9449, 0.5172], ["Y", 0.7384, 0.5018, 0.4886], ["O", 0.6205, 0.1189, 0.9788], ["O", 0.3151, 0.1406, 0.8435], ["N", 0.5124, 0.4069, 0.8607], ["Y", 0.5217, 0.7899, 0.7488], ["Y", 0.5506, 0.5138, 0.9137], ["O", 0.4045, 0.4194, 0.5784], ["Y", 0.7013, 0.587, 0.807], ["O", 0.8621, 0.6904, 0.8029], ["O", 0.1574, 0.821, 0.891], ["O", 0.6139, 0.4653, 0.5345], ["Y", 0.4676, 0.0458, 0.8153], ["O", 0.2116, 0.5575, 0.6375], ["Y", 0.2844, 0.7411, 0.933], ["O", 0.4143, 0.1724, 0.9451], ["O", 0.0969, 0.1183, 0.9822], ["O", 0.7696, 0.4951, 0.9486], ["Y", 0.3358, 0.0584, 0.4988], ["O", 0.2236, 0.2198, 0.4768], ["Y", 0.7152, 0.0623, 0.7519], ["Y", 0.9149, 0.1016, 0.5961], ["La", 0.6945, 0.1267, 0.5215], ["O", 0.8679, 0.5414, 0.7107], ["O", 0.9274, 0.5839, 0.6196], ["Y", 0.4195, 0.4783, 0.5133], ["O", 0.6226, 0.6503, 0.9788], ["O", 0.7224, 0.7138, 0.4689], ["N", 0.2612, 0.2077, 0.7218], ["O", 0.7474, 0.2171, 0.5789], ["O", 0.7947, 0.0363, 0.6456], ["O", 0.0377, 0.9486, 0.6127], ["O", 0.8322, 0.0442, 0.9509], ["Y", 0.8857, 0.3694, 0.7439], ["Y", 0.544, 0.7835, 0.8614], ["O", 0.4133, 0.9312, 0.8749], ["O", 0.1372, 0.6526, 0.9817], ["Y", 0.0422, 0.5739, 0.6755], ["O", 0.9785, 0.1321, 0.5351], ["O", 0.6741, 0.6357, 0.8771], ["O", 0.1931, 0.6772, 0.8024], ["La", 0.4061, 0.074, 0.7036], ["O", 0.0381, 0.392, 0.5462], ["Y", 0.8675, 0.7408, 0.74], ["O", 0.6937, 0.4437, 0.6297], ["N", 0.3158, 0.7977, 0.4714], ["O", 0.9687, 0.4594, 0.4605], ["Y", 0.3323, 0.7187, 0.6582], ["Y", 0.8615, 0.4192, 0.5892], ["O", 0.0402, 0.0585, 0.4593], ["O", 0.0523, 0.753, 0.5355], ["O", 0.0985, 0.3561, 0.8859], ["Y", 0.1232, 0.2343, 0.6723], ["O", 0.298, 0.926, 0.6707], ["Y", 0.0234, 0.9583, 0.9295], ["O", 0.7783, 0.2278, 0.7172], ["Y", 0.229, 0.9851, 0.61], ["Y", 0.5115, 0.0009, 0.927], ["O", 0.8421, 0.9372, 0.5504], ["Y", 0.5181, 0.756, 0.4788], ["Y", 0.2083, 0.4241, 0.5894], ["O", 0.5429, 0.5594, 0.4587], ["O", 0.2156, 0.9663, 0.5377], ["Y", 0.2104, 0.8046, 0.7521], ["O", 0.5239, 0.6679, 0.6518], ["O", 0.5236, 0.6767, 0.8057], ["O", 0.3595, 0.7056, 0.7252], ["O", 0.9298, 0.2922, 0.9663], ["O", 0.8517, 0.1056, 0.8125], ["O", 0.51, 0.9636, 0.4706], ["N", 0.5934, 0.9493, 0.7119], ["Y", 0.799, 0.7268, 0.9208], ["O", 0.2343, 0.5494, 0.5338], ["O", 0.9382, 0.2783, 0.631], ["Y", 0.5643, 0.5843, 0.5896], ["O", 0.4537, 0.8218, 0.9639], ["O", 0.9, 0.8642, 0.8843], ["O", 0.6903, 0.7285, 0.5959], ["O", 0.11, 0.929, 0.7979], ["O", 0.2229, 0.933, 0.9559], ["O", 0.4738, 0.1363, 0.5374], ["Y", 0.216, 0.9739, 0.8519], ["Y", 0.8717, 0.7397, 0.5775], ["N", 0.248, 0.2062, 0.6142], ["O", 0.0273, 0.2632, 0.783], ["Y", 0.658, 0.897, 0.6506], ["O", 0.0406, 0.0795, 0.6991], ["N", 0.3846, 0.3918, 0.448], ["O", 0.6771, 0.6638, 0.7395], ["O", 0.9461, 0.6168, 0.8962], ["O", 0.317, 0.5201, 0.9497], ["O", 0.075, 0.4, 0.7105], ["O", 0.9461, 0.8002, 0.9673], ["O", 0.3171, 0.8094, 0.5981], ["Y", 0.1972, 0.3412, 0.7612], ["La", 0.3135, 0.3025, 0.8828], ["O", 0.6299, 0.919, 0.8152], ["Y", 0.0135, 0.2605, 0.4918], ["Y", 0.6589, 0.2887, 0.8357], ["Y", 0.9648, 0.9166, 0.6752], ["O", 0.7677, 0.4079, 0.7961], ["O", 0.0678, 0.0774, 0.8789], ["Y", 0.7491, 0.2329, 0.9351], ["Y", 0.0464, 0.5673, 0.5127], ["La", 0.0262, 0.723, 0.8432], ["O", 0.5397, 0.161, 0.6479], ["Y", 0.7657, 0.9864, 0.8587], ["O", 0.4112, 0.6579, 0.8892], ["O", 0.8043, 0.7837, 0.6711], ["O", 0.8562, 0.5718, 0.5365]]}, "structure_after_r2scan": {"lattice_angstrom": [[11.106, 0.0, 0.0], [0.0, 11.106, 0.0], [0.0, 0.0, 32.777]], "sites_fractional": [["Si", 0.9752, 0.9734, 0.4252], ["Ge", 0.2712, 0.2656, 0.4284], ["Si", 0.03, 0.5102, 0.419], ["Ge", 0.234, 0.7359, 0.4282], ["Si", 0.5413, 0.0103, 0.426], ["Ge", 0.7413, 0.2344, 0.4291], ["Si", 0.4678, 0.4718, 0.4215], ["Ge", 0.7716, 0.761, 0.4223], ["Si", 0.132, 0.3665, 0.3806], ["Ge", 0.3856, 0.1179, 0.3868], ["Si", 0.1181, 0.8698, 0.3841], ["Ge", 0.3728, 0.6237, 0.3815], ["Si", 0.6198, 0.3687, 0.3841], ["Ge", 0.8797, 0.1243, 0.3834], ["Si", 0.6284, 0.8715, 0.3804], ["Ge", 0.8851, 0.6198, 0.3803], ["Si", 0.0024, 0.248, 0.3395], ["Ge", 0.2477, 0.9985, 0.3421], ["Si", 0.0037, 0.7502, 0.3384], ["Ge", 0.2476, 0.4992, 0.3379], ["Si", 0.5012, 0.2456, 0.3403], ["Ge", 0.7497, 0.0025, 0.3388], ["Si", 0.501, 0.7481, 0.3394], ["Ge", 0.7443, 0.4966, 0.3403], ["Si", 0.1223, 0.125, 0.2965], ["Ge", 0.3778, 0.375, 0.2965], ["Si", 0.1223, 0.625, 0.2965], ["Ge", 0.3778, 0.875, 0.2965], ["Si", 0.6223, 0.125, 0.2965], ["Ge", 0.8778, 0.375, 0.2965], ["Si", 0.6223, 0.625, 0.2965], ["Ge", 0.8778, 0.875, 0.2965], ["Si", 0.0027, 0.0, 0.2541], ["Ge", 0.2472, 0.25, 0.2541], ["Si", 0.0027, 0.5, 0.2541], ["Ge", 0.2472, 0.75, 0.2541], ["Si", 0.5027, 0.0, 0.2541], ["Ge", 0.7472, 0.25, 0.2541], ["Si", 0.5027, 0.5, 0.2541], ["Ge", 0.7472, 0.75, 0.2541], ["Si", 0.1223, 0.375, 0.2118], ["Ge", 0.3778, 0.125, 0.2118], ["Si", 0.1223, 0.875, 0.2118], ["Ge", 0.3778, 0.625, 0.2118], ["Si", 0.6223, 0.375, 0.2118], ["Ge", 0.8778, 0.125, 0.2118], ["Si", 0.6223, 0.875, 0.2118], ["Ge", 0.8778, 0.625, 0.2118], ["Si", 0.0027, 0.25, 0.1694], ["Ge", 0.2472, 0.0, 0.1694], ["Si", 0.0027, 0.75, 0.1694], ["Ge", 0.2472, 0.5, 0.1694], ["Si", 0.5027, 0.25, 0.1694], ["Ge", 0.7472, 0.0, 0.1694], ["Si", 0.5027, 0.75, 0.1694], ["Ge", 0.7472, 0.5, 0.1694], ["Si", 0.1223, 0.125, 0.1271], ["Ge", 0.3778, 0.375, 0.1271], ["Si", 0.1223, 0.625, 0.1271], ["Ge", 0.3778, 0.875, 0.1271], ["Si", 0.6223, 0.125, 0.1271], ["Ge", 0.8778, 0.375, 0.1271], ["Si", 0.6223, 0.625, 0.1271], ["Ge", 0.8778, 0.875, 0.1271], ["Si", 0.9955, 0.0027, 0.0868], ["Ge", 0.2476, 0.2521, 0.0825], ["Si", 0.0018, 0.4963, 0.0833], ["Ge", 0.2468, 0.7529, 0.0852], ["Si", 0.5002, 0.0043, 0.0819], ["Ge", 0.7372, 0.2611, 0.0849], ["Si", 0.5011, 0.5009, 0.0847], ["Ge", 0.7502, 0.7493, 0.0833], ["Si", 0.1202, 0.3738, 0.0378], ["Ge", 0.3753, 0.1321, 0.0366], ["Si", 0.1101, 0.874, 0.0462], ["Ge", 0.382, 0.6327, 0.0428], ["Si", 0.5978, 0.3665, 0.0394], ["Ge", 0.872, 0.1327, 0.0466], ["Si", 0.6267, 0.8771, 0.04], ["Ge", 0.876, 0.6173, 0.0402], ["Si", 0.0037, 0.2275, 0.0006], ["Ge", 0.2115, 0.013, 0.0019], ["Si", 0.0158, 0.7345, 0.0025], ["Ge", 0.2399, 0.5272, 0.9981], ["Si", 0.4889, 0.2234, 0.98], ["Ge", 0.7439, 0.024, 0.9978], ["Si", 0.5174, 0.7437, 0.9988], ["Ge", 0.7143, 0.5137, 0.9998], ["O", 0.6416, 0.8713, 0.9089], ["Y", 0.4201, 0.2061, 0.5931], ["Y", 0.6927, 0.2289, 0.6525], ["O", 0.1163, 0.612, 0.4427], ["Y", 0.2483, 0.7365, 0.542], ["Y", 0.9668, 0.2191, 0.846], ["O", 0.5651, 0.17, 0.7852], ["N", 0.7872, 0.2726, 0.4809], ["O", 0.8747, 0.9481, 0.7347], ["La", 0.3425, 0.5733, 0.8191], ["Y", 0.9433, 0.4303, 0.9171], ["O", 0.4425, 0.6535, 0.5352], ["O", 0.3654, 0.9277, 0.7715], ["O", 0.6412, 0.1065, 0.4427], ["O", 0.6202, 0.1278, 0.8865], ["N", 0.0439, 0.7448, 0.7019], ["O", 0.2494, 0.3978, 0.8198], ["O", 0.8757, 0.8743, 0.4413], ["O", 0.5506, 0.334, 0.9536], ["Y", 0.0263, 0.0757, 0.7492], ["Y", 0.6979, 0.6059, 0.6664], ["O", 0.8189, 0.3068, 0.882], ["Y", 0.0038, 0.9368, 0.5297], ["Y", 0.717, 0.4815, 0.4876], ["O", 0.6055, 0.1167, 0.9788], ["O", 0.2977, 0.1342, 0.8406], ["N", 0.4966, 0.3996, 0.8596], ["Y", 0.509, 0.7841, 0.7476], ["Y", 0.529, 0.5093, 0.9118], ["O", 0.3807, 0.3925, 0.5761], ["Y", 0.691, 0.5861, 0.8056], ["O", 0.855, 0.6832, 0.7986], ["O", 0.1406, 0.8227, 0.8903], ["O", 0.5952, 0.444, 0.5343], ["Y", 0.4574, 0.0413, 0.8155], ["O", 0.1951, 0.5216, 0.6393], ["Y", 0.2729, 0.7409, 0.9309], ["O", 0.3951, 0.1654, 0.9462], ["O", 0.0877, 0.1165, 0.982], ["O", 0.7539, 0.4776, 0.9485], ["Y", 0.3242, 0.0321, 0.498], ["O", 0.213, 0.2012, 0.4754], ["Y", 0.7121, 0.0616, 0.7544], ["Y", 0.9371, 0.1311, 0.6074], ["La", 0.7153, 0.1052, 0.5284], ["O", 0.8479, 0.5384, 0.707], ["O", 0.8985, 0.5857, 0.6182], ["Y", 0.399, 0.4625, 0.5126], ["O", 0.6156, 0.6453, 0.9785], ["O", 0.7076, 0.6982, 0.467], ["N", 0.215, 0.1775, 0.7287], ["O", 0.7615, 0.2231, 0.5865], ["O", 0.7883, 0.0456, 0.6441], ["O", 0.0188, 0.9417, 0.604], ["O", 0.8166, 0.0456, 0.9491], ["Y", 0.867, 0.3709, 0.7423], ["Y", 0.5325, 0.7803, 0.8616], ["O", 0.3976, 0.9264, 0.8739], ["O", 0.1304, 0.6552, 0.9824], ["Y", 0.0189, 0.5604, 0.6721], ["O", 0.9459, 0.1256, 0.5401], ["O", 0.6615, 0.6315, 0.8769], ["O", 0.1821, 0.6975, 0.8049], ["La", 0.3875, 0.0592, 0.7077], ["O", 0.0213, 0.3788, 0.5426], ["Y", 0.8524, 0.7415, 0.7362], ["O", 0.6755, 0.4276, 0.6303], ["N", 0.3026, 0.7882, 0.4743], ["O", 0.9673, 0.4415, 0.4577], ["Y", 0.3122, 0.6843, 0.6611], ["Y", 0.8445, 0.4166, 0.5872], ["O", 0.0237, 0.0356, 0.4669], ["O", 0.0348, 0.738, 0.5365], ["O", 0.0802, 0.3407, 0.8841], ["Y", 0.1295, 0.2471, 0.6712], ["O", 0.2839, 0.9066, 0.6774], ["Y", 0.0159, 0.9527, 0.9278], ["O", 0.7674, 0.2249, 0.7153], ["Y", 0.2136, 0.9639, 0.6142], ["Y", 0.4931, 0.9989, 0.9264], ["O", 0.8071, 0.9141, 0.5442], ["Y", 0.5053, 0.7416, 0.4807], ["Y", 0.1798, 0.4005, 0.5878], ["O", 0.5269, 0.5467, 0.4603], ["O", 0.2096, 0.9483, 0.5424], ["Y", 0.1957, 0.8038, 0.748], ["O", 0.4943, 0.6247, 0.6527], ["O", 0.5157, 0.6787, 0.8048], ["O", 0.3445, 0.6872, 0.7289], ["O", 0.9183, 0.2887, 0.9664], ["O", 0.8131, 0.1147, 0.816], ["O", 0.4966, 0.9452, 0.4679], ["N", 0.584, 0.9509, 0.7143], ["Y", 0.7845, 0.7211, 0.9213], ["O", 0.2151, 0.5345, 0.5345], ["O", 0.9801, 0.3195, 0.6269], ["Y", 0.5353, 0.5517, 0.5907], ["O", 0.4434, 0.813, 0.963], ["O", 0.8838, 0.8563, 0.8845], ["O", 0.6668, 0.6901, 0.5977], ["O", 0.1006, 0.9419, 0.7887], ["O", 0.2154, 0.9321, 0.9554], ["O", 0.4582, 0.1055, 0.5385], ["Y", 0.1986, 0.9658, 0.8456], ["Y", 0.8367, 0.7243, 0.572], ["N", 0.2338, 0.1814, 0.6146], ["O", 0.0037, 0.2551, 0.7813], ["Y", 0.6409, 0.9238, 0.6525], ["O", 0.0244, 0.0851, 0.6783], ["N", 0.3712, 0.3819, 0.4471], ["O", 0.6656, 0.6656, 0.7377], ["O", 0.9325, 0.6091, 0.8972], ["O", 0.3051, 0.5237, 0.949], ["O", 0.0617, 0.4012, 0.7138], ["O", 0.9374, 0.7983, 0.9669], ["O", 0.29, 0.783, 0.6034], ["Y", 0.1741, 0.3349, 0.7638], ["La", 0.2959, 0.2975, 0.8801], ["O", 0.6205, 0.9181, 0.8176], ["Y", 0.9992, 0.2447, 0.492], ["Y", 0.6467, 0.2811, 0.8336], ["Y", 0.9453, 0.9049, 0.6687], ["O", 0.7514, 0.4058, 0.7948], ["O", 0.0478, 0.0634, 0.8747], ["Y", 0.7263, 0.2386, 0.9354], ["Y", 0.0315, 0.5559, 0.5104], ["La", 0.007, 0.719, 0.8439], ["O", 0.5282, 0.1265, 0.6435], ["Y", 0.7496, 0.9868, 0.8629], ["O", 0.3939, 0.6539, 0.8859], ["O", 0.7808, 0.791, 0.6676], ["O", 0.8389, 0.5548, 0.5336]]}, "definitions": "The barrier for holes is the channel's valence edge less the insulator's, and that for electrons is the insulator's conduction edge less the channel's. By our own rule, the glass's valence edge passes over one filled level for every 20 anions, which in oxides usually puts it 0.2 to 0.7 eV under the highest, and with nitrogen can put it further. Its conduction edge passes over up to as many empty levels that are spread over fewer than ten atoms.", "run_times": ["r²SCAN and HSE06 on the channel's crystal in our DFT code (8 atoms): 40 s on 16 vCPUs (AMD EPYC).", "melt, quench and vibrations of the glass with PET-MAD, 6 runs (97 atoms): 1,808 to 3,232 s each on 4 vCPUs (AMD EPYC).", "r²SCAN relaxation of the glass in our DFT code, 6 runs (97 atoms): 162 to 322 s each on 16 vCPUs (AMD EPYC, Intel Xeon).", "levels of the glass in our DFT code, once with HSE06 and twice with dielectric-dependent PBE0, 6 runs (97 atoms): 227 to 491 s each on 16 vCPUs (AMD EPYC, Intel Xeon).", "melt and quench of the insulator on the channel with PET-MAD, 10 runs (220 atoms): 570 to 2,339 s each on 16 vCPUs (AMD EPYC, Intel Xeon).", "r²SCAN relaxation of the stack in our DFT code, 10 runs (220 atoms): 205 to 531 s each on 16 vCPUs (AMD EPYC, Intel Xeon)."]}